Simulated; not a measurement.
{"material": "amorphous Ti₀.₈Zn₀.₂O₁.₈ on monolayer WS₂", "family": "amorphous insulators on monolayer channels", "design": {"channel": "WS2", "host": "Ti", "guest": "Zn", "share": 0.2, "nitrogen": 0}, "what": "one cell of amorphous Ti₀.₈Zn₀.₂O₁.₈", "formula": "Ti32Zn8O72", "method": "Quenched from the melt with the learned potential PET-MAD, which also gave the vibrations, and relaxed with its cell in r²SCAN (our DFT code). The gap with vibrations is from one snapshot, so its difference from the gap at rest is noisy. A gap is at Γ. It passes over one filled level for every 20 anions, and up to as many empty ones that are spread over fewer than ten atoms. The number of empty levels that are passed over is 2 in r²SCAN, 0 in HSE06, and in dielectric-dependent PBE0 0 at rest and 2 in the snapshot. So those four gaps may not all end on the same level. With no empty level passed over in each, and the same filled ones, the gaps would be 3.30, 4.51, 4.85 and 4.58 eV. Our DFT code is version 0.2.0, and VASP is version 6.6.1, in our patched build r10. PET-MAD gives forces in two ways, as the gradient of its energy and by a quicker direct prediction, which needn't agree with it. This cell was quenched with the gradient, and the glasses in the method's own check against measurements with the direct forces. The optical permittivity is from r²SCAN in VASP.", "check_against_measurements": {"summary": "This method failed its check, against 20 barriers for holes by photoemission on MoS₂ and WS₂ of one or more layers. A change of insulator was 1.31 eV off (root mean square), where 0.5 was allowed and predicting no change gives 1.28. The values were 1.0 eV off, and the worst, one each of TiO₂ and ZnO, 2.5 eV. Three changes of channel on silica were 0.95 eV off, against 0.57. Six conduction edges by internal photoemission were from 0.4 eV too low to 1.4 eV too high. These figures are from before hydrogen was tethered to the anions in the melt. The channel's gap, which the barrier for electrons subtracts, is unchecked, as are the density, the permittivity and the bonds.", "properties": {}}, "caveats": ["By our own rule, a cell is partly crystallised if its cations' strongest Bragg peak is over half a perfect crystal's. Glassy ones have 0.15 to 0.4 of it, and some lie between.", "The hybrid's gaps of these glasses can miss those of real films by about 2 eV either way. Silica's is 9.9 eV against a measured 8.9 (Afanas'ev and Stesmans, 2000)."], "quench_ps": 15.3, "partly_crystallised": false, "density_g_cm3": 3.888, "optical_permittivity_zz": 4.848, "gap_ev": {"r2scan": 3.376, "hse06": 4.51, "dielectric_dependent_pbe0": 4.853, "dielectric_dependent_pbe0_with_vibrations": 4.675}, "cations": {"Ti": {"anions_around": 5.656, "median_bond_angstrom": 1.933}, "Zn": {"anions_around": 3.875, "median_bond_angstrom": 1.956}}, "largest_force_left_ev_angstrom": 0.039, "structure_from_learned_potential": {"lattice_angstrom": [[11.13, 0.0, 0.0], [0.0, 11.13, 0.0], [0.0, 0.0, 11.13]], "sites_fractional": [["O", 0.4758, 0.2142, 0.3166], ["O", 0.9614, 0.1483, 0.1541], ["O", 0.7012, 0.4774, 0.3031], ["Ti", 0.6394, 0.8393, 0.8296], ["O", 0.155, 0.324, 0.2846], ["Zn", 0.7804, 0.3795, 0.6669], ["Ti", 0.0204, 0.3173, 0.7196], ["O", 0.532, 0.8315, 0.1707], ["Zn", 0.1247, 0.7204, 0.7643], ["O", 0.3113, 0.2358, 0.8912], ["O", 0.5054, 0.0668, 0.4778], ["O", 0.6966, 0.2641, 0.3923], ["O", 0.8971, 0.0446, 0.8823], ["O", 0.5215, 0.9021, 0.7162], ["O", 0.3333, 0.3876, 0.7078], ["Ti", 0.7693, 0.7443, 0.6097], ["Ti", 0.4614, 0.037, 0.3133], ["Zn", 0.4454, 0.4751, 0.0898], ["O", 0.2725, 0.4879, 0.5012], ["Ti", 0.1212, 0.6893, 0.3205], ["O", 0.0413, 0.5743, 0.4061], ["Ti", 0.4869, 0.3597, 0.7929], ["Ti", 0.2002, 0.9449, 0.3466], ["Ti", 0.3921, 0.5277, 0.405], ["O", 0.1184, 0.1632, 0.6947], ["O", 0.8662, 0.233, 0.7161], ["O", 0.6607, 0.6866, 0.7413], ["O", 0.7626, 0.7064, 0.2286], ["Ti", 0.397, 0.7518, 0.2513], ["O", 0.0752, 0.9706, 0.2391], ["O", 0.8385, 0.0328, 0.4009], ["O", 0.0822, 0.3574, 0.0586], ["Ti", 0.9536, 0.8796, 0.8303], ["O", 0.6236, 0.0049, 0.3042], ["O", 0.9171, 0.4651, 0.7436], ["O", 0.1384, 0.8075, 0.4265], ["Zn", 0.2773, 0.2195, 0.715], ["O", 0.5095, 0.3752, 0.9565], ["Ti", 0.5752, 0.7235, 0.0577], ["O", 0.123, 0.3679, 0.835], ["O", 0.6793, 0.6213, 0.5316], ["Ti", 0.7583, 0.4858, 0.1199], ["O", 0.684, 0.0825, 0.6227], ["O", 0.4307, 0.0481, 0.8794], ["O", 0.629, 0.3314, 0.1473], ["Ti", 0.8247, 0.3635, 0.3755], ["Ti", 0.8148, 0.0757, 0.7286], ["Ti", 0.9712, 0.0813, 0.3359], ["Ti", 0.1408, 0.8777, 0.0823], ["O", 0.2227, 0.0082, 0.0318], ["O", 0.9726, 0.7173, 0.851], ["O", 0.2859, 0.0894, 0.2907], ["Ti", 0.1108, 0.0159, 0.6237], ["O", 0.4692, 0.0641, 0.1246], ["Ti", 0.455, 0.2333, 0.5034], ["Ti", 0.6591, 0.2764, 0.989], ["O", 0.7079, 0.8581, 0.5033], ["O", 0.4944, 0.7603, 0.9145], ["O", 0.0148, 0.7337, 0.1912], ["O", 0.7097, 0.7924, 0.9826], ["O", 0.4983, 0.6558, 0.3397], ["O", 0.0627, 0.3762, 0.5815], ["O", 0.0907, 0.0436, 0.4508], ["O", 0.8498, 0.4401, 0.513], ["Ti", 0.5394, 0.0712, 0.7628], ["Ti", 0.8759, 0.0476, 0.0501], ["O", 0.2335, 0.82, 0.2118], ["O", 0.1368, 0.5882, 0.6561], ["O", 0.2928, 0.5077, 0.9669], ["O", 0.2625, 0.9659, 0.6062], ["O", 0.8566, 0.5983, 0.0405], ["Zn", 0.3599, 0.8549, 0.6859], ["O", 0.9871, 0.8917, 0.008], ["Ti", 0.6836, 0.0118, 0.4643], ["O", 0.4592, 0.5406, 0.7826], ["Zn", 0.6714, 0.6469, 0.3615], ["O", 0.4126, 0.4248, 0.2576], ["O", 0.6715, 0.005, 0.845], ["Zn", 0.9046, 0.5596, 0.8808], ["O", 0.38, 0.892, 0.3544], ["O", 0.4541, 0.2026, 0.6756], ["O", 0.304, 0.2565, 0.1071], ["O", 0.6143, 0.563, 0.0857], ["Ti", 0.865, 0.7581, 0.1232], ["O", 0.9488, 0.2453, 0.3611], ["O", 0.6098, 0.2266, 0.8343], ["Ti", 0.3004, 0.2579, 0.2768], ["O", 0.0988, 0.8962, 0.7566], ["Ti", 0.3518, 0.1089, 0.0155], ["O", 0.3028, 0.7079, 0.7621], ["O", 0.2792, 0.6269, 0.3107], ["O", 0.8119, 0.9294, 0.1425], ["O", 0.435, 0.6163, 0.5661], ["O", 0.9127, 0.6804, 0.5913], ["Ti", 0.0177, 0.3072, 0.1949], ["Ti", 0.5781, 0.3517, 0.304], ["Ti", 0.0038, 0.5357, 0.5606], ["Ti", 0.3388, 0.6709, 0.932], ["O", 0.7765, 0.3867, 0.9801], ["Ti", 0.2196, 0.3582, 0.9656], ["O", 0.6169, 0.4151, 0.69], ["O", 0.505, 0.3985, 0.4619], ["O", 0.2143, 0.7619, 0.9785], ["O", 0.9336, 0.0032, 0.6515], ["O", 0.729, 0.1299, 0.0447], ["Zn", 0.6368, 0.9916, 0.1297], ["Ti", 0.3044, 0.5422, 0.6563], ["O", 0.7984, 0.8529, 0.7491], ["O", 0.3073, 0.2437, 0.4687], ["Ti", 0.5706, 0.5742, 0.6569], ["O", 0.8913, 0.4127, 0.2158], ["O", 0.4058, 0.6612, 0.0962]]}, "structure_after_r2scan": {"lattice_angstrom": [[11.198, 0.008, 0.073], [0.008, 11.039, 0.168], [0.073, 0.168, 11.083]], "sites_fractional": [["O", 0.4742, 0.212, 0.3157], ["O", 0.9652, 0.1533, 0.1473], ["O", 0.6989, 0.4748, 0.3089], ["Ti", 0.6406, 0.8417, 0.8264], ["O", 0.152, 0.3218, 0.2843], ["Zn", 0.7753, 0.381, 0.6735], ["Ti", 0.0164, 0.3102, 0.7241], ["O", 0.5313, 0.8339, 0.1663], ["Zn", 0.1271, 0.7223, 0.7693], ["O", 0.3371, 0.2525, 0.8906], ["O", 0.5019, 0.06, 0.4762], ["O", 0.6954, 0.2565, 0.3971], ["O", 0.895, 0.0412, 0.8781], ["O", 0.522, 0.9067, 0.7125], ["O", 0.336, 0.3937, 0.7082], ["Ti", 0.7681, 0.7426, 0.6093], ["Ti", 0.4624, 0.0345, 0.3138], ["Zn", 0.4443, 0.4826, 0.0979], ["O", 0.269, 0.4932, 0.5027], ["Ti", 0.1238, 0.683, 0.3178], ["O", 0.0425, 0.5695, 0.4077], ["Ti", 0.4759, 0.3622, 0.814], ["Ti", 0.1999, 0.9416, 0.346], ["Ti", 0.3939, 0.5261, 0.4072], ["O", 0.1239, 0.1588, 0.6921], ["O", 0.8618, 0.2304, 0.7168], ["O", 0.6633, 0.6865, 0.7449], ["O", 0.7763, 0.7054, 0.2401], ["Ti", 0.3963, 0.7519, 0.2487], ["O", 0.0751, 0.9687, 0.2368], ["O", 0.8383, 0.0269, 0.3946], ["O", 0.0789, 0.3825, 0.0615], ["Ti", 0.9551, 0.8806, 0.8264], ["O", 0.6237, 0.0062, 0.3], ["O", 0.9194, 0.4597, 0.748], ["O", 0.1375, 0.8004, 0.4228], ["Zn", 0.2729, 0.2287, 0.7226], ["O", 0.5135, 0.3865, 0.9711], ["Ti", 0.5734, 0.7257, 0.0543], ["O", 0.1246, 0.3412, 0.8405], ["O", 0.6775, 0.6201, 0.5367], ["Ti", 0.7583, 0.4846, 0.124], ["O", 0.6859, 0.0865, 0.6157], ["O", 0.4221, 0.0404, 0.8791], ["O", 0.6393, 0.3295, 0.1528], ["Ti", 0.8243, 0.3595, 0.3809], ["Ti", 0.812, 0.07, 0.7221], ["Ti", 0.972, 0.0774, 0.3302], ["Ti", 0.1453, 0.8762, 0.0756], ["O", 0.2231, 0.014, 0.03], ["O", 0.9707, 0.7163, 0.8481], ["O", 0.2876, 0.0875, 0.288], ["Ti", 0.1125, 0.0154, 0.6184], ["O", 0.4734, 0.0717, 0.1198], ["Ti", 0.449, 0.2275, 0.5034], ["Ti", 0.6594, 0.279, 0.9937], ["O", 0.7042, 0.8586, 0.5033], ["O", 0.4951, 0.7636, 0.9087], ["O", 0.0234, 0.7305, 0.1863], ["O", 0.7069, 0.7967, 0.9807], ["O", 0.4992, 0.6531, 0.3379], ["O", 0.0638, 0.3731, 0.5866], ["O", 0.0884, 0.0419, 0.4455], ["O", 0.85, 0.4358, 0.517], ["Ti", 0.5324, 0.0731, 0.7658], ["Ti", 0.8815, 0.0473, 0.0466], ["O", 0.2371, 0.8221, 0.2081], ["O", 0.1329, 0.5886, 0.6616], ["O", 0.286, 0.5104, 0.9615], ["O", 0.2597, 0.9595, 0.5844], ["O", 0.8566, 0.6002, 0.0433], ["Zn", 0.3644, 0.8603, 0.6714], ["O", 0.9907, 0.8911, 0.0051], ["Ti", 0.6837, 0.0139, 0.4603], ["O", 0.4566, 0.5491, 0.7961], ["Zn", 0.671, 0.646, 0.365], ["O", 0.4125, 0.4221, 0.2607], ["O", 0.6698, 0.0085, 0.8416], ["Zn", 0.9045, 0.556, 0.8839], ["O", 0.3799, 0.8869, 0.3531], ["O", 0.445, 0.1927, 0.6712], ["O", 0.2944, 0.2587, 0.1039], ["O", 0.6178, 0.5692, 0.0969], ["Ti", 0.8716, 0.7557, 0.1255], ["O", 0.9452, 0.2418, 0.3595], ["O", 0.5927, 0.228, 0.8449], ["Ti", 0.2984, 0.258, 0.2795], ["O", 0.1029, 0.8992, 0.7567], ["Ti", 0.355, 0.1126, 0.015], ["O", 0.3034, 0.7126, 0.7539], ["O", 0.2827, 0.624, 0.3072], ["O", 0.8151, 0.9282, 0.1401], ["O", 0.4365, 0.6125, 0.5663], ["O", 0.9104, 0.6772, 0.5908], ["Ti", 0.0168, 0.3114, 0.1942], ["Ti", 0.581, 0.3479, 0.3095], ["Ti", 0.0044, 0.5341, 0.5654], ["Ti", 0.3452, 0.6721, 0.922], ["O", 0.774, 0.3929, 0.9778], ["Ti", 0.218, 0.3618, 0.9723], ["O", 0.6116, 0.4163, 0.7002], ["O", 0.5028, 0.3915, 0.4645], ["O", 0.2189, 0.7656, 0.9704], ["O", 0.9374, 0.0023, 0.648], ["O", 0.7344, 0.1314, 0.0421], ["Zn", 0.6402, 0.9913, 0.1259], ["Ti", 0.3009, 0.5467, 0.6548], ["O", 0.7977, 0.8576, 0.7451], ["O", 0.3025, 0.2443, 0.464], ["Ti", 0.568, 0.5747, 0.6665], ["O", 0.8896, 0.4159, 0.2207], ["O", 0.4052, 0.6609, 0.0916]]}, "run_times": ["r²SCAN and HSE06 on the channel in our DFT code, 2 runs (3 to 12 atoms): 22 to 28 s each on 16 vCPUs (AMD EPYC, Intel Xeon).", "melt and quench of the film with PET-MAD, 16 runs (138 atoms): 922 to 3,727 s each on 4 vCPUs (AMD EPYC, Intel Xeon).", "relaxation of the sheet on the film with PET-MAD and D3, 16 runs (174 atoms): 472 to 1,337 s each on 4 vCPUs (AMD EPYC).", "r²SCAN+rVV10 relaxation of the stack in our DFT code, 15 runs (174 atoms): 68 to 162 s each on 16 vCPUs (AMD EPYC, Intel Xeon).", "melt, quench and vibrations of the glass with PET-MAD, on its energy's gradient, 6 runs (112 atoms): 3,779 to 4,234 s each on 4 vCPUs (AMD EPYC).", "r²SCAN relaxation of the glass in our DFT code, 6 runs (112 atoms): 154 to 722 s each on 16 vCPUs (AMD EPYC).", "levels of the glass in our DFT code, once with HSE06 and twice with dielectric-dependent PBE0, 6 runs (112 atoms): 356 to 622 s each on 16 vCPUs (AMD EPYC).", "r²SCAN+rVV10 relaxation of the stack in our DFT code, with no result as it stopped with an error, 2 runs: 133 to 184 s each on 16 vCPUs (AMD EPYC)."]}